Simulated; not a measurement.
{"material": "amorphous As₃₀Se₃₉Te₃₁", "family": "selector and phase-change alloys", "design": {"base": "Se", "second": "Te", "second_percent": 31, "third": "As", "third_percent": 30, "fourth": null, "fourth_percent": 0}, "nominal_atomic_percent": {"As": 30.0, "Se": 39.0, "Te": 31.0}, "method": "One cell of this glass, which learned potentials quenched from the melt and DFT then relaxed. One cell's values scatter about the glass's. The melts were cooled under a load, which was chosen to bring six trial glasses near their measured densities. So fast a quench leaves more disorder than a real glass has, and the composition may really crystallise or unmix. VASP then calculated the cells in r²SCAN+rVV10 at one k-point, without spin. A cell counts as relaxed if no force is over 0.15 eV/Å. A learned potential proposes how the ions follow a strain or a field, and directions in which it slides are pinned. That can leave one cell's modulus a fifth too high. The moduli are Voigt's averages, an upper bound. Neighbours are counted within 0.4 Å of the sum of their covalent radii but not across four-membered rings, and their means are over the atoms. The mean bond length averages each kind of bond's median. The formation energy is from the elements' crystals and molecules, whose runs had their own cutoff and k-meshes, with no correction. The electrons' responses are plain r²SCAN's. The spectrum is of independent electrons on a finer mesh, with the empty bands raised by HSE06's shift. Tauc's line is fitted where α is 100,000 to 400,000 per cm. The index is at 1550 nm, from that spectrum alone. The index leaves out the defects' absorption, below the Tauc gap or under 0.25 eV in r²SCAN. A nearly gapless cell's index can be a fifth from the others'.", "check_against_measurements": {"summary": "Against measurements on chalcogenide films and glasses, this method's mean error, and its root-mean-square error in a change, were: density 3% low and 4% (32 cases, and 1 with no value); Young's modulus 14% low and 20% (32 cases); index 7% high and 11% (18 cases); dielectric constant κ 4% high and 24% (8 cases, and 2 with no value); Tauc gap 22% low and 29% (27 cases). Over amorphous materials of all sorts, they were 1% high and 2% for 50 bond lengths, and 1% high and 13% for 53 coordination numbers. Between like materials the Tauc gap did no better than predicting no change. There were too few cases to judge dielectric constant κ. No formation energy or thermal conductivity was compared.", "properties": {"density": {"bar": "met", "least_change_taken_as_resolved": "10%"}, "Young's modulus": {"bar": "missed, with an error in a change of 20%, against a bar of 13% and 44% for predicting no change", "least_change_taken_as_resolved": "22%"}, "refractive index": {"bar": "missed, with an error in a change of 11%, against a bar of 3.5% and 22% for predicting no change", "least_change_taken_as_resolved": "13%"}, "mean bond length": {"bar": "missed, with an error in a change of 2.7% among films, against a bar of 2% and 22% for predicting no change", "least_change_taken_as_resolved": "4%"}, "mean coordination number": {"bar": "missed, with an error in a change of 13% (15% among films), against a bar of 10% and 69% for predicting no change", "least_change_taken_as_resolved": "17%"}}, "failed": {"Tauc gap, between like materials": "an error in a change of 29%, against a bar of 9% and 24% for predicting no change"}}, "atoms_in_the_cell": {"As": 30, "Se": 39, "Te": 31}, "density_g_per_cm3": 4.985, "youngs_modulus_gpa": 17.737, "mean_coordination": 2.34, "mean_bond_length_angstrom": 2.548, "formation_energy_ev_per_atom": 0.04, "bulk_modulus_gpa": 14.801, "shear_modulus_gpa": 6.821, "failures": [], "structure_from_the_learned_potential": {"cubic_cell_side_angstrom": 14.527, "positions_angstrom": {"As": [[14.163, 12.245, 12.692], [2.4, 11.621, 0.43], [10.521, 1.755, 8.463], [2.934, 4.566, 0.44], [6.961, 13.205, 9.793], [9.181, 1.928, 1.639], [11.546, 2.393, 6.284], [1.141, 3.399, 8.108], [8.932, 11.505, 14.399], [7.886, 12.852, 6.371], [12.898, 14.382, 3.708], [5.152, 7.587, 2.313], [2.767, 1.464, 3.956], [4.099, 7.269, 5.784], [11.152, 11.067, 13.399], [9.726, 4.011, 5.848], [9.753, 10.162, 1.792], [10.405, 2.584, 12.588], [7.001, 0.82, 13.283], [13.004, 4.234, 10.489], [12.148, 8.707, 10.988], [5.001, 4.804, 4.08], [7.125, 6.156, 1.642], [2.198, 5.718, 10.607], [4.573, 14.159, 1.966], [3.046, 11.322, 11.944], [4.028, 0.874, 9.693], [1.107, 13.301, 9.374], [13.179, 10.012, 1.304], [12.59, 2.88, 1.518]], "Se": [[12.711, 7.845, 13.11], [0.792, 3.762, 11.286], [5.11, 0.896, 3.995], [4.921, 14.105, 13.081], [0.27, 4.021, 5.98], [6.214, 0.723, 8.679], [8.983, 12.915, 8.502], [1.856, 9.362, 0.894], [0.587, 7.408, 10.096], [10.708, 6.935, 10.282], [3.987, 6.478, 13.977], [11.974, 13.247, 12.78], [9.002, 3.532, 14.365], [7.807, 0.047, 0.913], [5.348, 11.818, 12.505], [14.36, 2.466, 14.452], [2.751, 5.177, 8.331], [7.974, 2.326, 5.578], [2.382, 7.529, 4.179], [9.794, 3.946, 9.13], [11.297, 0.908, 0.974], [2.558, 0.959, 1.556], [6.893, 5.87, 7.189], [13.712, 2.104, 3.531], [0.182, 12.623, 0.52], [8.627, 3.314, 11.063], [3.469, 8.923, 7.495], [11.762, 4.563, 12.586], [9.438, 11.272, 5.432], [2.977, 11.829, 9.556], [13.826, 11.693, 9.193], [6.103, 3.992, 2.108], [2.8, 3.895, 3.994], [10.244, 10.214, 11.38], [11.652, 11.489, 2.456], [5.8, 8.494, 4.514], [0.363, 9.74, 2.957], [3.586, 9.029, 11.874], [10.138, 4.628, 3.544]], "Te": [[8.594, 13.899, 11.793], [10.932, 7.68, 7.852], [4.705, 3.068, 11.044], [6.036, 5.946, 9.967], [7.801, 10.916, 3.395], [6.0, 11.161, 7.174], [11.043, 8.318, 4.556], [5.869, 9.762, 0.933], [7.91, 9.185, 13.596], [3.315, 12.021, 2.927], [12.59, 5.3, 7.031], [13.388, 9.562, 5.396], [7.101, 8.555, 10.028], [12.4, 13.052, 7.498], [11.918, 7.514, 1.889], [5.939, 3.661, 6.467], [14.48, 13.848, 5.792], [2.836, 1.492, 7.37], [12.674, 1.637, 10.004], [0.972, 14.311, 11.85], [8.15, 8.891, 7.573], [10.606, 0.235, 5.05], [3.97, 12.765, 5.944], [14.308, 6.039, 2.185], [3.591, 2.415, 13.558], [2.108, 10.683, 6.295], [0.222, 6.988, 5.705], [0.954, 8.381, 12.498], [0.348, 4.996, 14.045], [8.31, 6.469, 3.979], [6.187, 5.784, 12.834]]}}, "structure_relaxed_by_dft": {"cubic_cell_side_angstrom": 14.569, "positions_angstrom": {"As": [[14.155, 12.305, 12.743], [2.425, 11.952, 0.445], [10.487, 1.831, 8.493], [2.971, 4.458, 0.401], [7.05, 13.402, 9.821], [9.23, 1.931, 1.68], [11.452, 2.499, 6.26], [1.097, 3.256, 8.303], [8.898, 11.511, 14.425], [8.003, 12.747, 6.47], [12.9, 14.552, 3.712], [5.157, 7.628, 2.345], [2.625, 1.592, 4.103], [4.081, 7.277, 5.762], [11.141, 11.138, 13.414], [9.575, 4.044, 5.851], [9.897, 10.288, 1.78], [10.367, 2.613, 12.628], [6.965, 0.783, 13.48], [12.966, 4.285, 10.554], [12.221, 8.812, 10.969], [4.915, 4.819, 4.102], [7.058, 6.094, 1.653], [2.233, 5.603, 10.673], [4.539, 14.476, 1.985], [3.223, 11.176, 12.037], [4.169, 0.729, 9.651], [1.153, 13.091, 9.327], [13.359, 10.436, 1.269], [12.595, 3.004, 1.505]], "Se": [[12.9, 8.025, 13.084], [0.745, 3.707, 11.346], [4.964, 1.04, 4.137], [4.963, 13.953, 13.332], [0.126, 3.863, 6.199], [6.327, 0.825, 8.56], [9.099, 12.911, 8.626], [1.901, 9.636, 0.794], [0.722, 7.354, 10.118], [10.81, 6.983, 10.289], [4.089, 6.374, 14.042], [11.969, 13.313, 12.728], [8.91, 3.48, 14.395], [7.928, 14.546, 1.022], [5.566, 11.81, 12.468], [14.362, 2.584, 14.502], [2.758, 4.985, 8.405], [7.936, 2.294, 5.531], [2.355, 7.527, 4.125], [9.91, 4.066, 9.219], [11.357, 0.988, 0.954], [2.431, 1.109, 1.675], [6.839, 5.754, 7.14], [13.675, 2.276, 3.562], [0.13, 12.828, 0.539], [8.641, 3.467, 11.094], [3.431, 8.902, 7.469], [11.757, 4.602, 12.663], [9.501, 11.094, 5.55], [2.775, 11.344, 9.675], [13.763, 11.674, 9.108], [6.055, 3.934, 2.19], [2.674, 4.02, 4.116], [10.256, 10.231, 11.417], [11.704, 11.771, 2.457], [5.761, 8.563, 4.533], [0.494, 9.864, 2.861], [3.771, 8.885, 11.947], [10.135, 4.696, 3.589]], "Te": [[8.638, 14.115, 11.871], [10.894, 7.713, 7.881], [4.867, 2.866, 11.101], [5.877, 5.894, 10.01], [7.942, 10.857, 3.428], [6.053, 11.183, 7.448], [11.256, 8.329, 4.331], [5.898, 9.751, 0.888], [7.996, 9.136, 13.663], [3.434, 12.233, 2.901], [12.623, 5.191, 7.158], [13.536, 9.514, 5.352], [7.053, 8.458, 10.043], [12.374, 13.206, 7.53], [11.945, 7.718, 1.661], [5.848, 3.606, 6.412], [14.475, 13.973, 5.808], [2.657, 1.251, 7.487], [12.682, 1.69, 9.968], [1.009, 14.237, 11.736], [8.161, 8.792, 7.598], [10.592, 0.216, 5.026], [4.248, 12.773, 5.999], [14.287, 6.139, 2.128], [3.582, 2.327, 13.56], [2.244, 10.788, 6.3], [0.253, 6.92, 5.625], [1.1, 8.451, 12.45], [0.349, 5.087, 14.043], [8.418, 6.621, 3.824], [6.211, 5.633, 12.773]]}}, "run_times": ["melt and quench on a learned NEP in LAMMPS, and an anneal on PET-MAD-S 1.6, 6 runs (100 atoms): 982 to 1,081 s each on 4 vCPUs (AMD EPYC).", "r²SCAN+rVV10 relaxation in VASP, 6 runs (100 atoms): 755 to 2,080 s each on 16 vCPUs (AMD EPYC, Intel Xeon).", "r²SCAN response to a field in VASP, 4 runs (100 atoms): 1,182 to 10,930 s each on 16 vCPUs (AMD EPYC, Intel Xeon).", "r²SCAN+rVV10 elastic constants in VASP, 6 runs (100 atoms): 550 to 1,545 s each on 16 vCPUs (AMD EPYC, Intel Xeon).", "HSE06 levels in VASP, 4 runs (100 atoms): 155 to 304 s each on 16 vCPUs (AMD EPYC, Intel Xeon).", "r²SCAN optical spectrum in VASP, 4 runs (100 atoms): 439 to 810 s each on 16 vCPUs (AMD EPYC).", "r²SCAN+rVV10 force constants in VASP, 3 runs (100 atoms): 624 to 792 s each on 16 vCPUs (AMD EPYC)."]}